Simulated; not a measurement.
{"formula": "LiAgTcF6", "space_group": "P-31c", "property": "relaxed structure and formation energy", "method": {"name": "r²SCAN", "program": "dft", "known_error": "On oxides and halides in our tests, it missed measured formation enthalpies by 0.07 eV per atom and volumes by 1% on average. Its competing phases and elements may have used any of our builds. Put on one zero, their energies agreed within 0.13 meV per atom in nine of ten, but about one magnetic run in fifty ended in another state."}, "notes": ["A learned potential took the relaxation's first steps, and DFT finished it. No distortion of lower symmetry was looked for, except any that an order of spins or orbitals brings, so the crystal may be unstable against one.", "The hull is built from a list of measured and predicted phases of these elements, in the same method. Most of those were relaxed by a learned potential and then loosely by DFT, which in a few left the potential's cell as it was.", "In our tests the cohesive energies of 22 transition metals missed by 0.4 eV per atom on average, and a compound carries its elements' errors in proportion.", "The density takes Tc's mass number as 98.", "The formation energy is relative to bcc Li, fcc Ag, hcp Tc and F₂ molecules.", "Our list of phases has no other structure of this formula, so none was compared.", "Technetium has no stable isotope, so this crystal is radioactive.", "r²SCAN can choose the wrong magnetic order, or give one to a crystal that really has none."], "caution": "Some of these results are doubtful; see the notes after them.", "values": {"formation_energy_eV_per_atom": -2.371, "energy_above_hull_meV_per_atom": 12, "cohesive_energy_eV_per_atom": 4.15, "band_gap_eV": 2.42, "gap_is_direct": true, "least_direct_gap_eV": 2.42, "density_g_per_cm3": 4.38, "volume_Å3_per_atom": 13.76, "magnetic_order": "antiferromagnetic", "kind_of_order_is_decided_in_this_method": false, "net_moment_μB_per_formula_unit": 0.0, "dimensions_of_bonding": 3, "is_polar": false, "nearest_neighbours_Å": {"Tc–F": 1.95, "Li–F": 2.03, "Ag–F": 2.44}, "neighbours": {"Li": "6 F at 2.03 Å [LiF₆ octahedron, angles 79 to 95°]", "Ag": "6 F at 2.44 Å [AgF₆ octahedron, angles 85 to 95°]", "Tc": "6 F at 1.95 Å [TcF₆ octahedron, angles 83 to 93°]", "F": "1 Tc at 1.95 Å, 1 Li at 2.03 Å and 1 Ag at 2.44 Å"}, "shortest_distances_of_other_pairs_Å": {"Li–Tc": 3.02, "Li–Ag": 3.99, "Ag–Tc": 3.99}, "lowest_mixture_of_other_formulas": [{"formula": "Ag2TcF6", "space_group": "P4_2/mnm", "share_of_atoms": 0.5, "formation_energy_eV_per_atom": -1.924, "structure_is_from": "OQMD"}, {"formula": "Li2TcF6", "space_group": "P4_2/mnm", "share_of_atoms": 0.5, "formation_energy_eV_per_atom": -2.84, "structure_is_by_analogy": true}], "energy_above_that_mixture_meV_per_atom": 12}, "structure": {"cell": {"a": 5.236, "c": 10.434}, "sites": [["Li", "2c", "1/3", "2/3", 0.25], ["Ag", "2b", 0, 0, 0], ["Tc", "2d", "2/3", "1/3", 0.25], ["F", "12i", 0.0123, 0.3685, 0.6473]], "relaxed_in": "r²SCAN", "before_relaxation": {"source": "a calculated one from the Alexandria database", "space_group": "P-31c", "cell": {"a": 5.362, "c": 10.518}, "sites": [["Li", "2c", "1/3", "2/3", 0.25], ["Ag", "2b", 0, 0, 0], ["Tc", "2d", "2/3", "1/3", 0.25], ["F", "12i", 0.0154, 0.3714, 0.6467]]}}, "notes_on_the_results": {"notes": ["The lowest orders that were compared lie within 1 meV per magnetic atom of each other, so in this method the crystal would order only below about 10 K, if at all, unless other pairs of spins couple more strongly.", "Through its 6 F, Li shares edges with 3 Tc, and corners with 6 Ag. Through its 6 F, Ag shares corners with 6 Li and 6 Tc. Through its 6 F, Tc shares edges with 3 Li, and corners with 6 Ag.", "The magnetic order is undecided, since the lowest states are too close to rank with confidence.", "The gap depends on the order: in r²SCAN and on the same k-points, another state, with a net moment of 3.0 μB per formula unit, has a gap that is 0.19 eV narrower.", "The band gap is direct, at a point near k = (0.66, −0.33, 0.31). The conduction bands are as low at a point near k = (0.33, 0.29, 0.08), to within 0.01 eV. Here k is in the reciprocal axes of the conventional cell.", "Without a U, the gap in r²SCAN of a compound with moments on an open d shell can be several times too narrow."]}, "run_times": {"relaxation_and_ground_state": ["The learned potential PET-MAD, first guess at the structure, which DFT may not use (18 atoms): 10 s on 4 vCPUs (AMD EPYC).", "r²SCAN single point, 5 runs: from 6 s (18 atoms, 32 k-points, spin-polarised, light settings) to 13 s (36 atoms, 16 k-points, spin-polarised, light settings) on 4 vCPUs, summing to 42 s.", "r²SCAN single point, 5 runs (spin-polarised): from 5 s to 24 s (both of those: 18 atoms, 196 k-points) on 16 vCPUs, summing to 58 s.", "r²SCAN relaxation (18 atoms, 48 k-points, spin-polarised, 6 steps): 12 s on 16 vCPUs (Intel Xeon).", "r²SCAN single point with band energies, 3 runs (18 atoms, 196 k-points, spin-polarised): from 10 s (bands at 36 k-points) to 43 s (bands at 42 k-points) on 16 vCPUs, summing to 74 s.", "Together these used 42 vCPU-minutes."]}}